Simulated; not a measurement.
{"film": "amorphous In–Ga oxide (In:Ga = 1:1)", "defect": "two H in an oxygen vacancy", "series": "Pairs of H in oxygen vacancies in amorphous In–Ga oxide (In:Ga = 1:1), from site to site", "method": "Plane-wave PAW DFT in our DFT code, at the one k-point (¼, ¼, ¼) and at the film's own fixed lattice. r²SCAN found the structures, with the middle of a smooth cutoff at 330 eV in the searches and then at 540 eV. HSE06, DD-PBE0 and HISS are single points at those structures, at 510 eV. DD-PBE0 has 1/ε∞ = 0.275 of exact exchange, by the film's calculated ε∞, and HISS is a double range-separated hybrid. An even number of electrons was relaxed without spin, and then tested for a lower magnetic state in r²SCAN, but in the hybrids only at saddles with a narrow gap. \"HSE06, relaxed\" is no single point, but has each structure converged again in HSE06. At each charge DFT relaxed starting structures about the site, and for a full shell that stayed there a learned potential proposed more. The lowest form at the site was taken, which needn't be the lowest in the cell. Where hops were searched, it then settled, step by step, into any lower minimum that it reaches with its electrons kept, either over less than 0.2 eV or, if that minimum is no hop away, by a way no higher than its lowest hop. Values are for the settled form unless they say otherwise. At charge 0 only forms with both H on metals were searched, and others may lie lower. At +2, which was searched less widely, the pair is H₂, or one H on metal with a hydroxyl near it. A formation energy has the Fermi level at the conduction edge, counts O from ½O₂ and H from ½H₂ at rest, and has Kumagai and Oba's correction for a charge's images. A level (q/q′) is the Fermi level at which those charges tie. Levels are counted from the same method's conduction edge in the perfect cell, with its atoms at rest, so a negative one is in the gap and a positive one in the band. That edge is at Γ, from a 2×2×2 mesh. Electrons that spread over more than a quarter of the atoms are the band's, and give no value. Atoms' shares and charges, lengths and harmonic wavenumbers are r²SCAN's. A free energy adds the ideal gas and three modes for each atom that comes or goes, and no other change in the film's vibrations or edges. To see whether the glass itself had relaxed, each full shell's form was undone, with any missing O put back in the best of up to 25 holes. A form one hop away wasn't, and may include such a gain. It's the end of one of the lowest few hops, and others may end lower. In, Ga and Zn count as bonded to O within 2.65, 2.35 and 2.5 Å, and to H within 2.45, 2.2 and 2.25. A bond to O is broken or made if it passes that by 0.15 Å on both sides. Coordinates are in Å from the O, the vacant site, the H or the middle of two H.", "film's_making": "The film is modelled by 8 cubic, periodic and stoichiometric cells of 180 atoms, with no surface and no hydrogen of their own. A learned potential cooled each from a melt, at 10 K/ps from 1,900 to 700 K, at no pressure. r²SCAN relaxed the cells to zero pressure, though a cube keeps a shear stress of about 1 GPa, and aged them: it put a vacancy (neutral, and +2) or a proton at each O, or a hydride beside each metal atom, relaxed, undid that and relaxed again, and kept any form that was over 0.04 eV lower with no O–O or metal–metal bond. A wider search can still find lower ones. A sputtered or ALD film isn't made so, and its structure may differ.", "known_errors": "At 34 sites r²SCAN's search was repeated with twice the effort and another seed. Of their 60 forms, 49 kept their energy within 0.05 eV. Seven came out lower, by up to 0.4 eV (about 30% of r²SCAN's gap), and four higher, by up to 0.75. Forms in five compositions were relaxed again in cells eight times as large, in r²SCAN at the lower cutoff and with no new search. Some bare vacancies then gave their electrons to the band, and fell by 0.4 to 1.5 eV (30% of r²SCAN's gap or more), so the small cell can hold forms that a film wouldn't. They were all three neutral ones whose filled level lay within 0.3 eV of the conduction edge, three of 13 from there to 0.7, and seven of nine at +1 within 0.6, but none of 13 deeper forms. With electrons kept at the defect, 39 levels moved by 0.05 eV (root mean square; 4% of that gap), and 81 formation energies by 0.06, but 20 others, in which more than five atoms move over 0.5 Å, by 0.18 (15%). At the same structures, 16 r²SCAN levels differed in VASP by 0.04 eV, and 40 formation energies by 0.07 (root mean squares; 3 and 5% of the gap). From each method's conduction edge, 29 levels lay on average 0.57 eV higher in r²SCAN than in the RPA with G₀W₀'s edge, and 0.40 higher in HSE06 (19 and 14% of G₀W₀'s gap). DD-PBE0's and HISS's differed from the RPA's by 2 and 5% of it (root mean squares), though their gaps are 17% wider.", "lab_check": "We found no measured thermodynamic level or formation energy of this defect in an amorphous film, so those and their trends with composition are unchecked. HSE06's gap of amorphous InGaZnO₄ is 21% under measured ones, and DD-PBE0's and HISS's are 8 to 9% over.", "cell": {"atoms": "In36 Ga36 O108", "side_Å": 13.26, "film's_density_g/cm³": 6.02}, "site": "cell 7, site 116 (Ga3), an O that was chosen at random, apart from its cell's others", "that_O_in_the_perfect_film": {"its_metals_(and_how_many_O_each_has)": "Ga at 1.85 Å (4 O), Ga at 1.88 Å (4 O), Ga at 2.04 Å (5 O)", "Bader_charge_e": -1.33, "electron's_potential_energy_over_the_mean_at_O_eV": -0.17, "atoms_within_3.5_Å_xyz": "O 0.00 0.00 0.00; Ga -1.03 1.27 -0.85; Ga 0.18 -0.21 1.86; Ga 1.67 -0.49 -1.06; O 2.37 -0.27 0.81; O 0.92 -2.12 -1.62; O -2.21 1.77 0.57; O 1.01 0.36 -2.70; O -2.01 0.36 -2.10; O -1.59 -0.52 2.45; O -0.14 2.81 -1.28; O 0.45 1.41 2.78; O 0.90 -1.76 2.59; Ga -2.94 0.41 1.54; O 2.01 2.58 0.79; In -2.36 -1.72 -1.81; O -3.25 -1.08 0.42"}, "cell's_gap_eV": {"r²SCAN": 1.74, "HSE06": 2.77, "DD-PBE0": 3.71, "HISS": 3.72, "HSE06, relaxed": 2.83}, "calculated_static_permittivity_in_the_correction": 12.9, "charges": [{"charge": "+2", "starting_structures": "31", "hydrogen_is": "one H on metal and a hydroxyl", "hydrogen": [{"nearest_O_Å": 2.485, "its_metals": "Ga at 1.73 Å (4 O), Ga at 1.75 Å (3 O)", "other_H_Å": 4.158, "Bader_charge_e": -0.47}, {"nearest_O_Å": 0.997, "next_O_Å": 1.74, "between_those_O_Å": 2.72, "nearest_O's_metals": "Ga at 1.87 Å (4 O), Ga at 1.94 Å (5 O)", "other_H_Å": 4.158, "Bader_charge_e": 0.64}], "from_the_chosen_site_Å": 2.05, "film's_change": {"furthest_move": "O by 0.74 Å", "move_over_0.5_Å": "2 O", "bonds_broken": "1 In–O and 1 Ga–O", "bonds_made": "3 Ga–O"}, "H's_wavenumbers_cm⁻¹": [3067, 1515, 1139, 975, 848, 674], "formation_energy_eV": {"r²SCAN": 2.63, "HSE06": 2.96, "DD-PBE0": 3.81, "HISS": 4.1, "HSE06, relaxed": 3.0}, "of_which_the_images'_correction_in_r²SCAN_eV": 0.35, "to_add_for_a_free_energy_eV": {"for its H, against 0.05 bar of H₂": {"100 °C": 0.74}, "note": "Those two gases can't be in equilibrium together. In H₂, water sets a far lower potential for O, which wasn't calculated."}}, {"charge": "+1", "starting_structures": "2, of which 1 gave electrons to the conduction band", "hydrogen_is": "H₂", "hydrogen": [{"nearest_O_Å": 2.506, "its_metals": "Ga at 1.98 Å (3 O)", "other_H_Å": 0.843, "Bader_charge_e": -0.12}, {"nearest_O_Å": 2.595, "its_metals": "In at 2.21 Å (5 O)", "other_H_Å": 0.843, "Bader_charge_e": -0.13}], "trapped_electrons": {"of_the_highest_filled_level": "Ga with 3 O has 12% (and gains 0.25 e), In with 5 O has 6% (and gains 0.10 e)", "closest_of_those_metals": "Ga–In at 4.89 Å, against 4.71 in the perfect film"}, "from_the_chosen_site_Å": 1.26, "film's_change": {"furthest_move": "O by 1.14 Å", "move_over_0.5_Å": "5 O, 2 Ga and 1 In", "bonds_broken": "2 In–O and 1 Ga–O", "bonds_made": "1 In–O and 4 Ga–O"}, "trapped_electrons'_Kohn–Sham_level_eV": {"r²SCAN": -0.1, "HSE06": -0.5, "DD-PBE0": -1.31, "HISS": -1.0, "HSE06, relaxed": -0.79}, "formation_energy_eV": {"r²SCAN": 4.86, "HSE06": 5.09, "DD-PBE0": 5.54, "HISS": 5.81, "HSE06, relaxed": 5.1}, "of_which_the_images'_correction_in_r²SCAN_eV": 0.13}, {"charge": "0", "starting_structures": "39", "hydrogen_is": "two H on metals", "hydrogen": [{"nearest_O_Å": 2.489, "its_metals": "Ga at 1.65 Å (3 O), Ga at 1.75 Å (4 O)", "other_H_Å": 2.283, "Bader_charge_e": -0.47}, {"nearest_O_Å": 2.53, "its_metals": "In at 1.85 Å (5 O), In at 2.12 Å (5 O)", "other_H_Å": 2.283, "Bader_charge_e": -0.47}], "from_the_chosen_site_Å": 0.88, "film's_change": {"furthest_move": "O by 1.05 Å", "move_over_0.5_Å": "6 O, 2 Ga and 1 In", "bonds_broken": "2 In–O and 1 Ga–O", "bonds_made": "2 In–O and 4 Ga–O"}, "atoms_within_3.5_Å_xyz": "H 0.32 0.99 0.47; H -0.32 -0.99 -0.47; Ga -0.30 1.81 -0.95; Ga 0.61 0.53 2.03; O 1.21 0.92 -1.89; In -1.76 -1.09 -1.63; Ga 2.57 -0.01 -1.03; O -1.53 1.06 -2.09; O -1.15 0.19 2.55; O 2.77 0.41 0.81; O -2.87 -0.36 0.63; In 0.62 -2.89 -0.48; O -1.70 2.44 0.53; O 1.31 -1.05 2.64; Ga -2.44 1.17 1.58; O 1.98 -1.67 -1.79; O -0.56 -2.99 1.52", "H's_wavenumbers_cm⁻¹": [1746, 1344, 989, 900, 685, 621], "formation_energy_eV": {"r²SCAN": 3.84, "HSE06": 3.74, "DD-PBE0": 3.74, "HISS": 3.94, "HSE06, relaxed": 3.72}, "to_add_for_a_free_energy_eV": {"note": "Those two gases can't be in equilibrium together. In H₂, water sets a far lower potential for O, which wasn't calculated."}}], "level_(+2/0)_from_the_conduction_edge_eV": {"r²SCAN": 0.6, "HSE06": 0.39, "DD-PBE0": -0.03, "HISS": -0.08, "HSE06, relaxed": 0.36}, "stable_charge_at_the_conduction_edge,_before_any_hop": {"r²SCAN": "+2", "HSE06": "+2", "DD-PBE0": "0", "HISS": "0", "HSE06, relaxed": "+2"}, "those_methods_agree_on_it": false, "formation_energy_of_this_site's_vacancy_with_no_H,_before_any_settling_elsewhere,_by_charge_eV": {"+2": {"r²SCAN": 3.49, "HSE06": 3.79, "DD-PBE0": 4.66, "HISS": 5.03, "HSE06, relaxed": 3.84}, "0": {"r²SCAN": 4.16, "HSE06": 4.03, "DD-PBE0": 4.09, "HISS": 4.54, "HSE06, relaxed": 4.01}}, "energy_of_filling_it_from_H₂,_for_each_H,_with_electrons_at_the_conduction_edge_eV": {"from charge 0 to 0": {"r²SCAN": -0.16, "HSE06": -0.14, "DD-PBE0": -0.18, "HISS": -0.3, "HSE06, relaxed": -0.15}, "from charge +2 to 0": {"r²SCAN": 0.17, "HSE06": -0.03, "DD-PBE0": -0.46, "HISS": -0.54, "HSE06, relaxed": -0.06}}, "notes": ["At charge +1, in r²SCAN and HSE06, the highest filled level lies over the conduction edge or within 0.6 eV of it, so in a larger cell the band may take its electrons.", "At charge 0, the film doesn't go back once the defect is undone, but in r²SCAN stays 0.10 eV over where it began."], "note_on_the_runs": "A run of rough relaxations has up to four, with the time of all and the steps of the longest.", "run_times": ["rough r²SCAN relaxations of a search, in our DFT code, 36 runs (180 to 181 atoms): 55 to 810 s each on 8 vCPUs (AMD EPYC).", "relaxations with a learned potential, and not DFT, 2 runs (181 atoms): 7 to 8 s each on one shared H100.", "r²SCAN relaxation and single point, in our DFT code, 5 runs (180 to 181 atoms): 254 to 397 s each on 8 vCPUs (AMD EPYC).", "single points in HSE06, DD-PBE0, HISS, with the search for lower states, in our DFT code, 4 runs (180 to 181 atoms): 43 to 179 s each on one H200.", "HSE06 relaxation and single point, in our DFT code, 4 runs (180 to 181 atoms): 25 to 59 s each on one H200.", "r²SCAN force constants by finite differences, in our DFT code, 3 runs (180 to 181 atoms): 282 to 922 s each on 8 vCPUs (AMD EPYC).", "the molecule O₂ in each method, in our DFT code (2 atoms): 256 s on 8 vCPUs (AMD EPYC).", "the molecule H₂ in each method, in our DFT code (2 atoms): 149 s on 8 vCPUs (AMD EPYC).", "r²SCAN relaxation and single point, in our DFT code (180 atoms): 15 s on one H200.", "single points in r²SCAN, HSE06, DD-PBE0, HISS, with the search for lower states, in our DFT code (180 atoms): 165 s on one H100.", "single points in HSE06, with the search for lower states, in our DFT code (180 atoms): 39 s on one H200."]}